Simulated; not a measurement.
{"formula": "La14Ru3Pt6", "space_group": "P3m1", "property": "Bader charges", "method": {"name": "r²SCAN, with Bader's analysis of the density", "program": "our DFT code", "known_error": "In our tests on over 100 crystals, our DFT code's and VASP's mean charges of an element differed by 0.01 e in the median, and by about 0.3 e at most, in perchlorates, where our DFT code's match a calculation with all the electrons."}, "notes": ["Sites are numbered by element in the order of the structure's list, and are given only where an element's atoms differ by 0.05 e or more.", "A Bader charge is not an oxidation state: in a salt it's usually smaller, and in an alloy it also counts how the atoms share the space.", "Our own script averages the atoms' charges, and gives any maximum of the density on a bond between two like atoms of a non-metal or metalloid to those atoms.", "Electrons between the atoms, as in an electride, count as an atom's unless the density has a maximum there.", "The values leave out spin–orbit coupling."], "values": {"mean_charges_e": {"La": 1.22, "Ru": -1.74, "Pt": -1.98}, "charges_of_unlike_sites_e": {"La1": 1.19, "La2": 1.13, "La3": 1.17, "La4": 1.15, "La5": 1.3, "La6": 1.3, "Ru1": -1.82, "Ru2": -1.91, "Ru3": -1.49, "Pt1": -2.0, "Pt2": -1.95}, "mean_basin_volumes_Å3": {"La": 25.4, "Ru": 31.5, "Pt": 34.9}}, "structure": {"cell": {"a": 10.243, "c": 7.255}, "sites": [["La", "1a", 0, 0, 0], ["La", "1b", "1/3", "2/3", 0.489], ["La", "3d", 0.1232, 0.8768, 0.4203], ["La", "3d", 0.2091, 0.7909, 0.9131], ["La", "3d", 0.5344, 0.4656, 0.2527], ["La", "3d", 0.7939, 0.2061, 0.7709], ["Ru", "1a", 0, 0, 0.6266], ["Ru", "1b", "1/3", "2/3", 0.1277], ["Ru", "1c", "2/3", "1/3", 0.0282], ["Pt", "3d", 0.4808, 0.5192, 0.6499], ["Pt", "3d", 0.8517, 0.1483, 0.1561]], "relaxed_in": "r²SCAN", "starting_structure": "a calculated one from the Alexandria database"}, "ground_state": {"method": "r²SCAN", "program": "our DFT code", "energy_above_hull_meV_per_atom": 20, "magnetic_order": "none"}, "run_times": {"this_property": ["Our DFT code, r²SCAN single point with Bader charges (23 atoms, 175 k-points): 67 s on 16 vCPUs (Intel Xeon)."]}}